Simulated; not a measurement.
{"material": "amorphous SiO₂/largely crystalline HfO₂ with an oxide layer of 75% Ta and 25% Mo", "family": "dipole layers between amorphous silica and largely crystalline hafnia", "design": {"dopant": "Mo", "codopant": "Ta", "share": 75}, "added_cations_1e14_per_cm2": {"Mo": 1.81, "Ta": 5.44}, "method": "Learned potentials made this structure. NEP89 quenched the two films, and PET-MAD relaxed them, and then, with every mass set to 25 u, melted the middle of the stack at 5000 K, held it at 3200 K for 4.5 ps, cooled it to 1400 K in 9 ps and then to 100 K, and relaxed it. r²SCAN at 500 eV (PAW, Γ point, dipole correction) then relaxed it for up to 12 steps, towards 0.12 eV/Å. Atoms tagged 0 stayed where the potentials put them, and those tagged 2 moved as one body. The undoped stacks' and crystalline oxides' values were calculated beforehand in the DFT code, with the same PAW files. A threshold shift is the vacuum step of a blank, which is the same stack with a layer of HfO₂, less this stack's.", "check_against_measurements": "This method missed its check: for six elements, differences between mean shifts were 0.32 V off, where 0.25 was allowed and predicting no change gives 0.44. That supports a large change's direction, and not its size. The other quantities are unchecked. No measured shift was compared for Mo.", "limits": "There is no silicon channel, gate metal or fixed charge, and the layer was put at the interface by hand. The potentials have no explicit long-range electrostatics. PET-MAD's energies favour large dipoles more than r²SCAN's do, so it probably exaggerates differences between layers. The slab's free faces can set its gap. The melt's height is fixed by an assumed volume for each oxide, which the added thickness mostly repeats.", "note": "This is one small glass. Its step scatters from glass to glass by 0.6 to 1.2 V, depending on the layer, so only the mean of many is a prediction. A state's shares are as the DFT code divides it among the atoms, and another division would give other shares.", "zero_of_the_shifts": "The blank only adds HfO₂ to HfO₂, which should shift nothing, yet its vacuum step lies 0.26 ± 0.05 V from that of the stack with no layer, for an unknown cause. So the zero of these shifts is unsure by about that much, and those from the blank were mostly more negative than the measured ones.", "threshold_shift_of_all_cells_V": {"mean": -0.332, "standard_error": 0.071, "cells": 123, "mean_from_the_stack_with_no_layer": -0.061}, "r2SCAN": {"vacuum_step_hafnia_less_silica_eV": -1.75, "slab_gap_eV": 2.714, "highest_filled_state_shares": {"O": 0.96, "Si": 0.01, "Hf": 0.01, "Ta": 0.01, "Mo": 0.0}, "lowest_empty_state_shares": {"O": 0.38, "Si": 0.01, "Hf": 0.01, "Ta": 0.07, "Mo": 0.52}, "threshold_shift_V": 0.201, "largest_force_left_eV_per_angstrom": 0.086, "dopants": {"Mo": {"effective_coordination_number": 4.22, "oxygen_bond_angstrom": 1.795, "share_of_its_oxygens_on_Si": 0.22, "share_of_its_oxygens_on_Hf": 0.33}, "Ta": {"effective_coordination_number": 4.79, "oxygen_bond_angstrom": 1.925, "share_of_its_oxygens_on_Si": 0.26, "share_of_its_oxygens_on_Hf": 0.48}}, "Si_O_Si_bridges": 43, "oxygens_on_one_Si": 10, "O_O_bonds": 0}, "structure_from_the_learned_potentials": {"cell_angstrom": [10.5, 10.5, 30.0], "elements": "O O Si O O O O O O O Si O O O Si Si O O Si Si O O Si Si O O Si O Si Si O Si Si Si Si Si O Si Si O Si O Si O O O O O Si O O O O O O Si O O O O O O O Si O O Si O O O O O Hf O O Hf O O O O O Hf Hf Hf O Hf O O O O Hf O O O Hf O O Hf Hf O O O O O O O Hf O O O Hf Hf Hf O O O O O O O O Hf O O O Hf Hf Hf O Hf O Hf O O Hf O O O O Hf Hf Hf O O O O O O Ta O O O O Ta Ta O O O O O O O Ta Mo O Ta O O Mo Ta O O O", "tags": "01011101001011010000100101111100011100000000010100001111011111011111100021121221221111222221221111221121121221112112212122112112122221121122122111111111111111111111111111111", "positions_angstrom": [[8.918, 8.432, 8.354], [3.409, 2.642, 14.535], [9.775, 1.052, 7.12], [8.031, 10.242, 10.062], [0.794, 0.288, 10.968], [5.686, 0.178, 10.965], [4.837, 8.443, 7.952], [1.256, 8.905, 12.827], [6.283, 1.078, 8.568], [0.777, 1.049, 6.533], [7.112, 7.598, 12.344], [5.702, 6.305, 5.524], [3.716, 0.791, 12.37], [4.843, 6.698, 9.938], [7.134, 6.383, 6.396], [3.49, 3.222, 16.042], [3.78, 4.45, 5.269], [2.109, 9.531, 5.408], [1.842, 8.138, 6.25], [5.511, 2.351, 7.922], [10.007, 8.601, 10.767], [2.535, 3.349, 7.222], [4.111, 5.93, 5.919], [7.776, 3.874, 10.331], [6.579, 3.515, 7.699], [4.683, 8.063, 14.655], [0.471, 1.462, 9.91], [2.43, 2.911, 12.129], [0.16, 9.601, 11.843], [8.634, 8.754, 9.924], [4.159, 5.885, 7.543], [8.142, 3.76, 7.422], [2.794, 3.078, 8.792], [10.167, 3.814, 11.898], [2.797, 1.813, 13.247], [2.413, 4.354, 11.403], [8.94, 2.442, 6.821], [2.239, 0.499, 6.106], [9.228, 8.556, 6.763], [8.087, 7.658, 5.994], [5.133, 6.892, 8.386], [8.111, 5.044, 6.396], [3.501, 2.99, 5.958], [4.367, 2.756, 8.991], [4.866, 2.257, 6.448], [10.377, 2.702, 10.722], [2.849, 6.98, 5.6], [6.329, 4.628, 10.483], [3.508, 9.333, 8.281], [3.264, 0.193, 7.387], [6.653, 6.576, 7.938], [2.259, 8.384, 7.818], [7.624, 7.802, 10.82], [8.74, 4.501, 11.475], [0.918, 4.889, 11.817], [4.185, 10.149, 11.296], [0.204, 7.961, 6.306], [2.4, 4.289, 9.771], [7.42, 2.284, 10.559], [5.942, 6.494, 12.307], [9.858, 8.037, 18.749], [9.962, 3.106, 13.32], [8.663, 4.085, 8.932], [6.852, 0.839, 10.074], [3.507, 9.839, 9.828], [3.86, 5.044, 11.72], [5.231, 5.653, 11.115], [1.876, 1.826, 9.223], [8.293, 4.756, 14.679], [9.102, 10.183, 6.511], [2.8, 1.732, 5.175], [9.939, 0.973, 8.74], [10.374, 8.024, 24.398], [3.742, 4.849, 16.049], [8.378, 10.413, 20.756], [6.874, 2.776, 24.4], [1.682, 4.816, 21.14], [1.627, 4.069, 24.772], [3.374, 1.301, 23.011], [5.176, 5.188, 21.261], [10.372, 9.275, 22.814], [3.374, 2.775, 24.398], [4.912, 1.152, 19.57], [10.278, 8.973, 20.561], [6.711, 1.957, 18.766], [8.487, 6.472, 19.314], [8.624, 1.63, 24.825], [3.374, 6.552, 23.013], [6.875, 6.551, 23.012], [8.622, 9.319, 24.772], [8.624, 5.439, 23.3], [7.253, 8.188, 18.83], [10.375, 6.553, 23.009], [1.623, 1.628, 24.823], [1.686, 0.914, 19.284], [2.539, 6.543, 13.743], [7.06, 8.535, 15.792], [10.312, 4.048, 20.738], [3.374, 8.025, 24.4], [5.124, 1.629, 24.824], [10.026, 5.044, 18.975], [2.109, 9.122, 15.315], [10.373, 1.302, 23.012], [7.019, 5.171, 19.112], [3.762, 5.187, 18.977], [5.124, 6.879, 24.824], [3.249, 8.784, 20.811], [6.873, 9.274, 22.816], [10.373, 4.026, 22.818], [6.63, 0.521, 15.113], [6.813, 8.85, 20.699], [8.792, 1.358, 19.103], [6.875, 8.024, 24.399], [1.574, 10.499, 21.133], [7.972, 0.228, 17.516], [5.12, 4.069, 24.773], [8.62, 4.071, 24.774], [2.032, 0.417, 17.302], [6.874, 1.302, 23.012], [5.012, 7.93, 20.697], [8.626, 6.878, 24.825], [5.124, 0.188, 23.299], [8.59, 7.783, 20.98], [0.646, 2.685, 19.488], [3.374, 4.025, 22.814], [3.599, 4.083, 20.686], [6.874, 4.0, 20.655], [1.623, 0.189, 23.297], [5.284, 2.76, 20.774], [5.124, 5.439, 23.3], [5.123, 9.319, 24.773], [8.622, 0.19, 23.299], [6.874, 4.024, 22.816], [6.114, 6.003, 15.528], [8.679, 8.815, 17.304], [1.622, 9.319, 24.77], [7.464, 2.788, 16.01], [5.322, 10.471, 21.084], [3.374, 9.273, 22.815], [10.374, 2.775, 24.4], [9.322, 2.944, 15.185], [1.623, 5.439, 23.3], [1.623, 6.879, 24.824], [5.114, 0.11, 17.7], [8.496, 6.677, 16.881], [1.502, 7.908, 20.62], [3.195, 2.239, 19.695], [4.778, 2.522, 16.75], [0.509, 3.93, 17.618], [9.926, 8.955, 15.78], [8.614, 2.774, 20.542], [3.545, 7.918, 17.417], [1.492, 5.768, 17.549], [6.437, 1.524, 16.798], [3.258, 6.024, 17.436], [2.178, 3.087, 17.045], [8.103, 7.181, 13.571], [9.595, 2.617, 17.55], [3.333, 10.056, 19.244], [8.644, 5.251, 21.171], [10.349, 0.035, 19.109], [6.566, 9.067, 12.987], [0.346, 10.156, 14.619], [5.955, 9.357, 14.686], [1.613, 0.946, 13.874], [3.427, 9.788, 16.906], [3.972, 8.766, 12.123], [9.69, 10.11, 13.057], [7.737, 6.29, 15.235], [2.902, 8.223, 13.684], [0.042, 4.332, 15.904], [9.978, 1.081, 15.39], [4.354, 10.323, 15.329]]}, "structure_after_r2SCAN": {"cell_angstrom": [10.5, 10.5, 30.0], "elements": "O O Si O O O O O O O Si O O O Si Si O O Si Si O O Si Si O O Si O Si Si O Si Si Si Si Si O Si Si O Si O Si O O O O O Si O O O O O O Si O O O O O O O Si O O Si O O O O O Hf O O Hf O O O O O Hf Hf Hf O Hf O O O O Hf O O O Hf O O Hf Hf O O O O O O O Hf O O O Hf Hf Hf O O O O O O O O Hf O O O Hf Hf Hf O Hf O Hf O O Hf O O O O Hf Hf Hf O O O O O O Ta O O O O Ta Ta O O O O O O O Ta Mo O Ta O O Mo Ta O O O", "tags": "01011101001011010000100101111100011100000000010100001111011111011111100021121221221111222221221111221121121221112112212122112112122221121122122111111111111111111111111111111", "positions_angstrom": [[8.918, 8.432, 8.354], [3.725, 2.522, 14.445], [9.775, 1.052, 7.12], [8.091, 10.209, 10.074], [0.845, 0.296, 10.929], [5.758, 0.144, 10.922], [4.837, 8.443, 7.952], [1.491, 8.895, 12.706], [6.283, 1.078, 8.568], [0.777, 1.049, 6.533], [7.25, 7.5, 12.266], [5.702, 6.305, 5.524], [3.771, 0.702, 12.3], [4.892, 6.679, 9.942], [7.134, 6.383, 6.396], [3.84, 3.167, 15.918], [3.78, 4.45, 5.269], [2.109, 9.531, 5.408], [1.842, 8.138, 6.25], [5.511, 2.351, 7.922], [10.112, 8.565, 10.714], [2.535, 3.349, 7.222], [4.111, 5.93, 5.919], [7.812, 3.844, 10.333], [6.579, 3.515, 7.699], [4.936, 7.966, 14.583], [0.513, 1.452, 9.866], [2.559, 2.894, 12.111], [0.317, 9.544, 11.774], [8.708, 8.729, 9.917], [4.159, 5.885, 7.543], [8.142, 3.76, 7.422], [2.794, 3.078, 8.792], [10.23, 3.779, 11.831], [2.967, 1.78, 13.194], [2.474, 4.342, 11.408], [8.94, 2.442, 6.821], [2.239, 0.499, 6.106], [9.228, 8.556, 6.763], [8.087, 7.658, 5.994], [5.133, 6.892, 8.386], [8.111, 5.044, 6.396], [3.501, 2.99, 5.958], [4.367, 2.756, 8.991], [4.866, 2.257, 6.448], [10.461, 2.751, 10.601], [2.849, 6.98, 5.6], [6.357, 4.569, 10.479], [3.508, 9.333, 8.281], [3.264, 0.193, 7.387], [6.653, 6.576, 7.938], [2.259, 8.384, 7.818], [7.736, 7.698, 10.741], [8.787, 4.465, 11.475], [0.98, 4.852, 11.855], [4.28, 10.091, 11.241], [0.204, 7.961, 6.306], [2.407, 4.284, 9.778], [7.496, 2.246, 10.553], [6.051, 6.433, 12.285], [10.259, 8.063, 18.535], [10.047, 2.92, 13.164], [8.663, 4.085, 8.932], [6.919, 0.815, 10.044], [3.511, 9.818, 9.824], [3.909, 5.05, 11.707], [5.291, 5.624, 11.103], [1.918, 1.793, 9.181], [8.804, 4.827, 14.713], [9.102, 10.183, 6.511], [2.8, 1.732, 5.175], [9.939, 0.973, 8.74], [10.72, 8.115, 24.078], [4.114, 4.774, 15.8], [8.776, 10.514, 20.535], [7.22, 2.867, 24.08], [2.013, 4.857, 20.816], [1.973, 4.16, 24.452], [3.72, 1.392, 22.69], [5.514, 5.255, 20.938], [10.718, 9.366, 22.494], [3.72, 2.865, 24.078], [5.208, 1.245, 19.25], [10.656, 9.043, 20.29], [7.065, 2.0, 18.534], [8.844, 6.515, 19.041], [8.97, 1.721, 24.504], [3.72, 6.642, 22.692], [7.221, 6.642, 22.692], [8.968, 9.41, 24.452], [8.97, 5.529, 22.979], [7.625, 8.271, 18.563], [10.721, 6.644, 22.688], [1.969, 1.719, 24.502], [1.994, 0.978, 18.947], [2.721, 6.5, 13.762], [7.389, 8.49, 15.663], [10.638, 4.111, 20.43], [3.72, 8.116, 24.079], [5.47, 1.719, 24.504], [10.396, 5.113, 18.687], [2.362, 9.092, 15.19], [10.719, 1.393, 22.692], [7.378, 5.214, 18.802], [4.065, 5.228, 18.662], [5.47, 6.969, 24.504], [3.646, 8.869, 20.495], [7.219, 9.365, 22.496], [10.719, 4.116, 22.498], [6.901, 0.429, 14.922], [7.187, 8.938, 20.412], [9.151, 1.46, 18.858], [7.221, 8.114, 24.079], [1.884, 10.588, 20.804], [8.296, 0.3, 17.297], [5.466, 4.16, 24.453], [8.966, 4.162, 24.454], [2.336, 0.443, 16.992], [7.22, 1.392, 22.692], [5.398, 8.005, 20.421], [8.972, 6.969, 24.504], [5.47, 0.279, 22.979], [8.935, 7.872, 20.723], [0.865, 2.685, 19.168], [3.72, 4.116, 22.494], [3.929, 4.149, 20.379], [7.198, 4.055, 20.342], [1.969, 0.28, 22.977], [5.596, 2.829, 20.453], [5.47, 5.53, 22.98], [5.469, 9.41, 24.452], [8.968, 0.281, 22.979], [7.22, 4.114, 22.496], [6.499, 5.906, 15.514], [9.061, 8.896, 17.142], [1.968, 9.41, 24.45], [7.63, 2.763, 15.617], [5.615, 10.556, 20.76], [3.72, 9.364, 22.495], [10.72, 2.866, 24.08], [9.569, 2.85, 15.053], [1.969, 5.53, 22.98], [1.969, 6.969, 24.504], [5.481, 0.054, 17.417], [8.872, 6.724, 16.799], [1.899, 7.993, 20.376], [3.47, 2.295, 19.457], [5.069, 2.456, 16.718], [0.862, 3.982, 17.317], [10.226, 8.765, 15.568], [8.94, 2.851, 20.3], [3.866, 7.935, 17.243], [1.82, 5.782, 17.161], [6.777, 1.48, 16.576], [3.6, 6.036, 17.105], [2.54, 3.074, 16.949], [8.302, 7.102, 13.434], [9.79, 2.774, 17.278], [3.651, 10.137, 18.919], [8.992, 5.328, 20.863], [10.656, 0.064, 18.752], [6.757, 8.998, 12.849], [0.567, 10.1, 14.517], [6.225, 9.265, 14.566], [1.761, 0.981, 13.858], [3.737, 9.78, 16.682], [4.177, 8.68, 12.035], [9.866, 10.025, 13.006], [8.087, 6.318, 15.173], [3.135, 8.168, 13.608], [0.55, 4.131, 15.544], [10.127, 0.942, 15.352], [4.607, 10.28, 15.057]]}, "run_times": ["melt and quench of 2 cells with the learned potential PET-MAD, 64 runs (173 atoms): 2,261 to 5,002 s each on 4 vCPUs (AMD EPYC, Intel Xeon).", "r²SCAN relaxation, 128 runs (173 atoms): 143 to 1,154 s each on 16 vCPUs (AMD EPYC, Intel Xeon).", "HSE06 single point, 4 runs (173 atoms): 465 to 1,065 s each on 16 vCPUs (AMD EPYC, Intel Xeon)."]}